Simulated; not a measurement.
{"material": "I4/mcm W₅Si₃(101) on P6₃/m Nb₃Se₄(10-10)", "family": "joints between two conductors", "design": {"substrate": "Nb3Se4", "film": "W5Si3", "fit": 1}, "method": "One abrupt interface between two stoichiometric slabs in vacuum, at 0 K, with the film strained to the substrate. Indices are on the axes of each space group's standard setting. Each crystal was relaxed beforehand in r²SCAN+rVV10 in VASP. The learned potential PET-MAD ranked its faces and endings, and with D3 chose the arrangement, and but for magnetic metals and some other magnets set the film's thinning and inner displacements and each slab's far face, which DFT holds as they are. r²SCAN+rVV10 in our DFT code (PAW, 480 eV, dipole correction) relaxed up to 6 Å on each side of the interface, and the same atoms of each slab alone, for up to three pairs of endings. The values are those of the pair with the highest work of separation less the cost of its two cuts, which is the potential's less what the bare slabs gain in DFT.", "check_against_measurements": {"summary": "The works were compared with published values for 30 pairs. The 6 pairs of solid elements, whose values rest on estimated surface energies, were 0.27 J/m² off (root mean square), but the 24 of a metal on a carbide, nitride or boride, mostly measured as liquid drops and then raised by 28% (the median by which the solid metals' calculated surface energies exceed their liquids' measured surface tensions), were 1.3 J/m² too high on average, and their differences hardly beat predicting none (1.15 against 1.26 J/m²). The work functions of 41 faces, nearly all of elements, were 0.31 eV off, and 0.11 eV too low on average. Works between other compounds, and the distance, are unchecked. About a fifth of the library was added after this comparison: most of its magnets, ordered alloys and semimetals, every crystal of over 24 atoms, and those with Pr, Nd or a noble gas.", "properties": {"work of separation": {"bar": "missed, with an error in a change of 1.18 J/m², against a bar of 0.45 and 1.44 for predicting no change", "least_change_taken_as_resolved": "1.45 J/m²"}, "contact potential": {"bar": "missed, with an error in a change of 0.41 eV, against a bar of 0.30 and 0.82 for predicting no change", "least_change_taken_as_resolved": "0.45 eV"}}}, "warnings": ["Nothing tests how far the two crystals would react in time, or whether this interface could be grown. Other faces, endings or oxygen contents can give very different values."], "substrate": {"formula": "Nb3Se4", "space_group": "P6_3/m", "lattice_lengths_A": [10.063, 10.063, 3.47], "face": "(10-10)", "cells_in_the_ending": 1, "outer_planes_before_relaxing": "Nb, Se at 0.4 Å, Se at 1.5 Å, Nb at 1.9 Å", "on_the_relaxed_bare_face": "each element's outermost atom lies at a depth of 0.0 Å for Nb and 0.1 Å for Se", "bare_work_function_eV": 3.64}, "film": {"formula": "W5Si3", "space_group": "I4/mcm", "lattice_lengths_A": [9.595, 9.595, 4.925], "face": "(101)", "cells_in_the_ending": 1, "outer_planes_before_relaxing": "WSi, W₂Si at 0.4 Å, Si at 0.7 Å, W at 1.1 Å", "on_the_relaxed_bare_face": "each element's outermost atom lies at a depth of 0.0 Å for Si and 0.3 Å for W", "note": "The lattice lengths are the unstrained crystal's, and the bare levels the strained film's.", "bare_work_function_eV": 4.68}, "fit": "2 cells of W₅Si₃(101) on 3 of Nb₃Se₄(10-10), with [010] along [1-210], in 104.7 Å² and 180 atoms; the film is strained by +4.9% and −3.5% in the plane and −0.1% along its normal", "values": {"work_of_separation_J_per_m2": 2.27, "shortest_distance_across_A": 2.45, "contact_potential_eV": 1.04}, "standard_errors": {"contact_potential_eV": 0.15, "shortest_distance_across_A": 0.01}, "definitions": {"work_of_separation_J_per_m2": "The energy to part the interface into two relaxed slabs, with the film still strained.", "shortest_distance_across_A": "The shortest distance between an atom of the substrate and one of the film.", "contact_potential_eV": "The film's work function less the substrate's, on the bare faces that join.", "standard_errors": "Rough allowances for tied endings, a field in a slab, charge in r²SCAN's bands or a semimetal's gap on the k-mesh. They aren't statistical, and leave out the method's own error."}, "search": ["the learned potential PET-MAD, with D3's dispersion, relaxed 96 placings of 6 pairs of endings, and has a work of separation of 2.47 J/m² for this one", "Nb₃Se₄ ends, before relaxing and in one cell of its face, in Nb, Se at 0.4 Å, Se at 1.5 Å, Nb at 1.9 Å", "W₅Si₃ ends, before relaxing and in one cell of its face, in WSi, W₂Si at 0.4 Å, Si at 0.7 Å, W at 1.1 Å"], "other_endings": ["in the same DFT with W₅Si₃ ending in W, W at 0.7 Å, WSi at 1.2 Å, W₂Si at 1.5 Å, which ranks 0.00 J/m² behind: contact potential +0.75 eV and work of separation 2.27 J/m², with a bare work function of 4.39 eV for W₅Si₃ and Si–Nb nearest across (its joined cell's furthest atom, of Si, moved 0.59 Å)", "in the same DFT with W₅Si₃ ending in W, WSi at 0.5 Å, W₂Si at 0.8 Å, Si at 1.1 Å, which ranks 0.10 J/m² behind: contact potential +0.99 eV and work of separation 2.02 J/m², with a bare work function of 4.63 eV for W₅Si₃ and W–Se nearest across (its joined cell's furthest atom, of W, moved 0.52 Å)", "another pair of endings ties with the first, in this ranking or in the potential's alone, so its values could have come first"], "bonding": "shortest distance across 2.45 Å (W–Se, the film's atom first); contacts within 1.17 times their covalent radii and 0.7 Å of both atoms' shortest: W–Se 5.7 per nm² at 2.45–3.21 Å, Si–Nb 5.7 per nm² at 2.61–3.13 Å, W–Nb 8.6 per nm² at 2.74–3.20 Å", "structure": {"cell_A": [[0.0, 10.063, 0.0], [-10.409, 0.0, 0.0], [0.0, 0.0, 43.2]], "symbols": "Se Se Se Nb Nb Nb Nb Se Se Se Nb Se Se Nb Se Se Se Nb Nb Nb Nb Se Se Se Nb Se Se Nb Se Se Se Nb Nb Nb Nb Se Se Se Nb Se Se Nb Se Se Se Nb Nb Nb Nb Se Se Se Nb Se Se Nb Se Se Se Nb Nb Nb Nb Se Se Se Nb Se Se Nb Se Se Se Nb Nb Nb Nb Se Se Se Nb Se Se Nb W W Si W W Si W Si W W Si W W Si W Si W W Si W W Si W Si W W Si W W Si W Si W W Si W W Si W Si W W Si W W Si W Si W W Si W W Si W Si W W Si W W Si W Si W W Si W W Si W Si W W Si W W Si W Si W W Si W W Si W Si W W Si W W Si W Si", "substrate_atoms": 84, "positions_from_the_learned_potential_A": [[-6.07, 1.86, 6.87], [-4.33, 4.97, 7.19], [-4.33, 8.7, 7.39], [-6.07, 6.86, 7.95], [-4.34, 1.25, 8.66], [-6.07, 3.58, 8.8], [-4.34, 7.92, 9.92], [-6.07, 6.02, 10.33], [-6.07, 9.98, 10.24], [-4.34, 2.94, 10.61], [-4.34, 0.67, 12.22], [-4.34, 8.15, 12.62], [-6.07, 1.92, 13.67], [-6.07, 9.4, 14.07], [-6.07, 7.04, 15.58], [-4.34, 0.0, 16.05], [-4.34, 3.93, 16.1], [-6.07, 2.05, 16.46], [-4.34, 6.41, 17.39], [-6.09, 8.68, 17.57], [-4.32, 2.96, 18.53], [-6.07, 1.12, 18.92], [-6.02, 5.01, 18.94], [-4.34, 8.12, 19.36], [-4.26, 5.9, 20.86], [-4.24, 3.23, 21.59], [-6.16, 7.29, 22.13], [-5.95, 4.71, 22.71], [-2.6, 1.86, 6.87], [-0.86, 4.97, 7.19], [-0.86, 8.7, 7.39], [-2.6, 6.86, 7.95], [-0.87, 1.25, 8.66], [-2.6, 3.58, 8.8], [-0.87, 7.92, 9.92], [-2.6, 6.02, 10.33], [-2.6, 9.98, 10.24], [-0.87, 2.94, 10.61], [-0.87, 0.67, 12.22], [-0.87, 8.15, 12.62], [-2.6, 1.92, 13.67], [-2.6, 9.4, 14.07], [-2.6, 7.04, 15.58], [-0.87, 0.0, 16.05], [-0.87, 3.93, 16.1], [-2.6, 2.05, 16.46], [-0.87, 6.41, 17.39], [-2.59, 8.68, 17.57], [-0.88, 2.97, 18.51], [-2.59, 1.1, 18.92], [-2.62, 5.0, 18.94], [-0.88, 8.07, 19.37], [-1.04, 5.7, 20.89], [-1.04, 3.28, 21.85], [-2.5, 7.38, 22.11], [-2.83, 4.94, 23.18], [-9.54, 1.86, 6.87], [-7.8, 4.97, 7.19], [-7.8, 8.7, 7.39], [-9.54, 6.86, 7.95], [-7.81, 1.25, 8.66], [-9.54, 3.58, 8.8], [-7.81, 7.92, 9.92], [-9.54, 6.02, 10.33], [-9.54, 9.98, 10.24], [-7.81, 2.94, 10.61], [-7.81, 0.67, 12.22], [-7.81, 8.15, 12.62], [-9.54, 1.92, 13.67], [-9.54, 9.4, 14.07], [-9.54, 7.04, 15.58], [-7.81, 0.0, 16.05], [-7.81, 3.93, 16.1], [-9.54, 2.05, 16.46], [-7.81, 6.41, 17.39], [-9.54, 8.68, 17.59], [-7.8, 2.99, 18.54], [-9.54, 1.13, 18.92], [-9.59, 4.99, 19.01], [-7.8, 8.07, 19.37], [-7.73, 5.7, 20.78], [-7.73, 3.16, 21.56], [-9.57, 6.94, 22.03], [-9.47, 4.47, 23.05], [-9.49, 4.99, 36.33], [-0.17, 9.7, 35.89], [-6.37, 8.75, 35.82], [-1.38, 6.32, 35.33], [-4.46, 7.15, 35.48], [-9.49, 7.39, 35.63], [-7.21, 6.3, 35.06], [-7.6, 3.7, 35.17], [-8.39, 9.46, 34.52], [-9.63, 4.89, 33.89], [-0.02, 0.5, 33.47], [-0.5, 7.97, 33.34], [-3.32, 7.23, 33.24], [-8.54, 7.2, 33.16], [-6.12, 7.97, 33.02], [-1.36, 5.53, 32.79], [-7.35, 4.95, 32.37], [-8.58, 9.47, 31.74], [-9.37, 3.84, 31.33], [-9.84, 6.41, 31.11], [-2.25, 7.2, 31.0], [-7.45, 7.21, 31.0], [-5.05, 6.41, 30.89], [-0.3, 8.88, 30.64], [-6.3, 9.45, 30.22], [-7.51, 4.96, 29.59], [-8.29, 0.5, 29.15], [-8.77, 8.01, 28.93], [-1.16, 7.22, 28.82], [-6.35, 7.23, 28.85], [-9.18, 2.96, 28.71], [-9.65, 5.52, 28.46], [-0.03, 9.98, 28.05], [-6.47, 9.45, 27.37], [-7.21, 3.85, 26.96], [-7.7, 6.45, 26.88], [-0.06, 7.25, 26.63], [-5.28, 7.22, 26.67], [-8.11, 1.41, 26.54], [-8.54, 8.95, 26.11], [-9.41, 4.37, 25.97], [-0.29, 10.01, 25.35], [-0.97, 5.53, 24.92], [-6.64, 7.85, 24.7], [-9.27, 7.17, 24.45], [-4.25, 7.06, 24.39], [-1.94, 8.0, 24.55], [-7.59, 5.38, 24.57], [-4.29, 10.02, 36.33], [-5.38, 4.67, 35.89], [-1.17, 3.72, 35.82], [-6.59, 1.29, 35.33], [-9.66, 2.12, 35.48], [-4.29, 2.35, 35.63], [-2.0, 1.27, 35.06], [-2.39, 8.73, 35.17], [-3.19, 4.43, 34.52], [-4.43, 9.93, 33.89], [-5.22, 5.53, 33.47], [-5.7, 2.93, 33.34], [-8.53, 2.2, 33.24], [-3.33, 2.17, 33.16], [-0.91, 2.94, 33.02], [-6.57, 0.5, 32.79], [-2.15, 9.98, 32.37], [-3.38, 4.43, 31.74], [-4.17, 8.87, 31.33], [-4.64, 1.38, 31.11], [-7.45, 2.17, 31.0], [-2.24, 2.18, 31.0], [-10.25, 1.38, 30.89], [-5.51, 3.84, 30.64], [-1.09, 4.42, 30.22], [-2.31, 9.99, 29.59], [-3.1, 5.53, 29.18], [-3.58, 2.96, 28.94], [-6.35, 2.18, 28.78], [-1.17, 2.17, 28.81], [-3.97, 8.01, 28.69], [-4.43, 0.48, 28.39], [-5.23, 4.94, 28.1], [-1.28, 4.41, 27.41], [-2.08, 8.9, 27.05], [-2.52, 1.4, 26.73], [-5.25, 2.16, 26.53], [-0.1, 2.16, 26.64], [-2.92, 6.39, 26.57], [-3.29, 3.81, 26.12], [-4.15, 9.4, 25.73], [-5.3, 4.98, 25.4], [-6.27, 0.41, 24.74], [-1.37, 2.9, 24.57], [-4.24, 2.37, 24.2], [-9.44, 1.97, 24.37], [-7.12, 2.83, 24.46], [-2.46, 0.54, 24.18]], "relaxed_positions_A": [[-6.07, 1.86, 6.87], [-4.33, 4.97, 7.19], [-4.33, 8.7, 7.39], [-6.07, 6.86, 7.95], [-4.34, 1.25, 8.66], [-6.07, 3.58, 8.8], [-4.34, 7.92, 9.92], [-6.07, 6.02, 10.33], [-6.07, 9.98, 10.24], [-4.34, 2.94, 10.61], [-4.34, 0.67, 12.22], [-4.34, 8.15, 12.62], [-6.07, 1.92, 13.67], [-6.07, 9.4, 14.07], [-6.07, 7.04, 15.58], [-4.34, 0.0, 16.05], [-4.34, 3.93, 16.1], [-6.07, 2.05, 16.46], [-4.34, 6.41, 17.39], [-6.08, 8.68, 17.59], [-4.31, 2.96, 18.53], [-6.07, 1.12, 18.93], [-6.02, 5.01, 18.94], [-4.34, 8.1, 19.39], [-4.3, 5.84, 20.88], [-4.2, 3.14, 21.56], [-6.18, 7.15, 22.2], [-5.94, 4.54, 22.72], [-2.6, 1.86, 6.87], [-0.86, 4.97, 7.19], [-0.86, 8.7, 7.39], [-2.6, 6.86, 7.95], [-0.87, 1.25, 8.66], [-2.6, 3.58, 8.8], [-0.87, 7.92, 9.92], [-2.6, 6.02, 10.33], [-2.6, 9.98, 10.24], [-0.87, 2.94, 10.61], [-0.87, 0.67, 12.22], [-0.87, 8.15, 12.62], [-2.6, 1.92, 13.67], [-2.6, 9.4, 14.07], [-2.6, 7.04, 15.58], [-0.87, 0.0, 16.05], [-0.87, 3.93, 16.1], [-2.6, 2.05, 16.46], [-0.87, 6.41, 17.39], [-2.6, 8.68, 17.59], [-0.88, 2.96, 18.51], [-2.59, 1.09, 18.92], [-2.62, 5.0, 18.96], [-0.88, 8.06, 19.4], [-1.0, 5.69, 20.89], [-0.99, 3.26, 21.85], [-2.51, 7.3, 22.21], [-2.78, 4.78, 23.08], [-9.54, 1.86, 6.87], [-7.8, 4.97, 7.19], [-7.8, 8.7, 7.39], [-9.54, 6.86, 7.95], [-7.81, 1.25, 8.66], [-9.54, 3.58, 8.8], [-7.81, 7.92, 9.92], [-9.54, 6.02, 10.33], [-9.54, 9.98, 10.24], [-7.81, 2.94, 10.61], [-7.81, 0.67, 12.22], [-7.81, 8.15, 12.62], [-9.54, 1.92, 13.67], [-9.54, 9.4, 14.07], [-9.54, 7.04, 15.58], [-7.81, 0.0, 16.05], [-7.81, 3.93, 16.1], [-9.54, 2.05, 16.46], [-7.81, 6.41, 17.39], [-9.55, 8.67, 17.6], [-7.81, 2.98, 18.54], [-9.54, 1.12, 18.93], [-9.59, 4.99, 18.99], [-7.8, 8.08, 19.39], [-7.74, 5.7, 20.78], [-7.78, 3.17, 21.49], [-9.57, 6.94, 22.07], [-9.45, 4.45, 23.12], [-9.46, 5.05, 36.43], [-0.15, 9.76, 35.99], [-6.35, 8.81, 35.91], [-1.36, 6.38, 35.43], [-4.43, 7.21, 35.58], [-9.47, 7.44, 35.72], [-7.18, 6.36, 35.16], [-7.57, 3.75, 35.27], [-8.37, 9.52, 34.61], [-9.61, 4.95, 33.99], [0.01, 0.56, 33.57], [-0.47, 8.02, 33.43], [-3.3, 7.29, 33.34], [-8.51, 7.26, 33.26], [-6.09, 8.03, 33.12], [-1.34, 5.59, 32.89], [-7.32, 5.01, 32.47], [-8.56, 9.52, 31.84], [-9.35, 3.9, 31.43], [-9.82, 6.47, 31.21], [-2.22, 7.26, 31.1], [-7.42, 7.27, 31.1], [-5.02, 6.47, 30.99], [-0.28, 8.93, 30.74], [-6.27, 9.51, 30.31], [-7.49, 5.02, 29.69], [-8.26, 0.57, 29.27], [-8.75, 8.07, 29.02], [-1.12, 7.25, 28.9], [-6.33, 7.28, 28.93], [-9.16, 3.04, 28.81], [-9.62, 5.57, 28.54], [0.01, 10.04, 28.19], [-6.46, 9.54, 27.45], [-7.16, 3.91, 27.07], [-7.66, 6.49, 26.94], [-0.01, 7.29, 26.69], [-5.25, 7.31, 26.76], [-8.12, 1.44, 26.69], [-8.51, 8.98, 26.17], [-9.34, 4.46, 26.03], [-0.23, 10.06, 25.42], [-0.93, 5.6, 24.93], [-6.61, 7.91, 24.79], [-9.26, 7.23, 24.48], [-4.21, 7.18, 24.51], [-1.86, 8.07, 24.66], [-7.54, 5.49, 24.55], [-4.26, 10.08, 36.43], [-5.35, 4.73, 35.99], [-1.14, 3.78, 35.91], [-6.56, 1.34, 35.43], [-9.64, 2.18, 35.58], [-4.26, 2.41, 35.72], [-1.98, 1.33, 35.16], [-2.37, 8.78, 35.27], [-3.16, 4.49, 34.61], [-4.4, 9.98, 33.99], [-5.2, 5.59, 33.57], [-5.68, 2.99, 33.43], [-8.5, 2.26, 33.34], [-3.31, 2.23, 33.26], [-0.89, 3.0, 33.12], [-6.54, 0.56, 32.89], [-2.12, 10.04, 32.47], [-3.35, 4.49, 31.84], [-4.14, 8.93, 31.43], [-4.61, 1.44, 31.21], [-7.42, 2.23, 31.1], [-2.22, 2.24, 31.1], [-10.23, 1.44, 30.99], [-5.48, 3.9, 30.74], [-1.07, 4.48, 30.31], [-2.28, 10.05, 29.69], [-3.06, 5.59, 29.28], [-3.55, 3.0, 29.0], [-6.31, 2.23, 28.86], [-1.14, 2.24, 28.9], [-3.94, 8.1, 28.79], [-4.41, 0.55, 28.5], [-5.19, 5.0, 28.19], [-1.26, 4.49, 27.46], [-2.01, 8.95, 27.13], [-2.47, 1.44, 26.82], [-5.25, 2.19, 26.56], [-0.06, 2.24, 26.71], [-2.9, 6.43, 26.65], [-3.29, 3.86, 26.25], [-4.12, 9.5, 25.9], [-5.25, 5.08, 25.46], [-6.28, 0.45, 24.8], [-1.36, 2.97, 24.68], [-4.15, 2.54, 24.28], [-9.38, 1.95, 24.42], [-7.07, 2.91, 24.61], [-2.45, 0.59, 24.27]], "largest_force_eV_per_A": 0.041}, "run_times": ["structure search with the learned potential PET-MAD and D3 (180 atoms): 703 s on 16 vCPUs (AMD EPYC).", "r²SCAN+rVV10 relaxation of a slab in our DFT code, 7 runs (84 to 180 atoms): 90 to 1,438 s each on 16 vCPUs (Intel Xeon).", "r²SCAN+rVV10 single point of a slab in our DFT code, 3 runs (180 atoms): 285 to 489 s each on 60 vCPUs (AMD EPYC, Intel Xeon).", "r²SCAN+rVV10 single point of a slab in our DFT code, 4 runs (84 to 96 atoms): 165 to 222 s each on 16 vCPUs (Intel Xeon)."]}